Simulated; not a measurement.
{"formula": "HfSiO4", "space_group": "I4_1/amd", "property": "point defect", "of": {"defect": "Mo on Si's site"}, "method": {"name": "DD-RSH-CAM supercell at one k-point, with the atoms relaxed from where r²SCAN left them after a search in PBEsol, and corrected for its size, with r²SCAN's changes of energy in a larger supercell of 252 atoms", "program": "VASP 6.6.1, with our DFT code for the band gap and the permittivities, and pydefect 0.10.1 for the correction", "known_error": "Only four levels of V to Ni in semiconductors were checked, which were 0.5 eV from measured ones on average and up to 1.2; those tests had no larger supercell, no relaxation in the hybrid and no 4d or 5d guest. This method failed a later check on impurities of many sorts, though it would have passed without the cases in Ge. It missed 6 of 24 measured levels, and we allowed at most a fifth. With each missed one put at a band edge, it was off by 19% of the gap on average, and a guess of mid-gap by 28%. That leaves out 82 more, which it hadn't settled or hadn't been run for. Of the 17 in hosts other than Ge it missed 3, and was off by 14%, against that guess's 25%."}, "notes": ["Where Mo has a partly filled d or f shell, its levels are less sure, since its starting structures and spins come from semilocal functionals, and a hybrid too can misplace such a shell.", "Each charge's spin was chosen at a k-point that splits degenerate levels, and in PBEsol unless another came close there, so a higher one may be the true one. Only the nearest neighbours are listed, so longer bonds may be left out.", "The remaining notes are on the crystal's structure and ground state.", "The gap in r²SCAN is typically 20 to 30% too narrow, by our tests."], "structure": {"origin_choice": 2, "cell": {"a": 6.582, "c": 5.971}, "sites": [["Hf", "4a", 0, 0.75, 0.125], ["Si", "4b", 0, 0.25, 0.375], ["O", "16h", 0, 0.0654, 0.1949]], "relaxed_in": "r²SCAN", "starting_structure": "a measured one from the Crystallography Open Database"}, "values": {"host_band_gap_eV": 8.92, "stable_charges": [2, 1, 0, -1, -4], "transition_levels": [{"charges": "+2/+1", "above_valence_band_eV": 3.59, "below_conduction_band_eV": 5.33}, {"charges": "+1/0", "above_valence_band_eV": 4.35, "below_conduction_band_eV": 4.57}, {"charges": "0/-1", "above_valence_band_eV": 5.91, "below_conduction_band_eV": 3.01}, {"charges": "-1/-4", "above_valence_band_eV": 7.66, "below_conduction_band_eV": 1.25}], "capture_of_a_carrier": {"charge_before": 1, "captures": "electron", "zero_phonon_line_eV": 4.57, "relaxation_energy_eV": 1.29, "mean_phonon_energy_meV": 99, "huang_rhys_factor": 13.0, "classical_barrier_to_nonradiative_capture_eV": 2.09, "emission_peak_if_radiative_eV": 3.28, "emission_width_at_300_K_eV": 0.86}}, "ground_state": {"method": "r²SCAN", "program": "our DFT code", "energy_above_hull_meV_per_atom": 0, "magnetic_order": "none"}, "notes_on_the_results": {"notes": ["Charges from +2 to −4 were calculated, in a supercell of 96 atoms whose images lie 11.1 Å apart. There, at one mean-value k-point, away from Γ, VASP relaxed 30 defect structures with PBEsol, and then, with r²SCAN, the best at each charge that the defect held. A relaxation stops, often at its first step in the second functional, once it is predicted to gain under 4 meV more in the first or 8 meV in the second, and that gain is counted. One that runs out of steps may have up to 50 meV left. The size correction (after Kumagai and Oba) uses a static permittivity of 11.6.", "VASP then relaxed the perfect cell and seven of the defect's structures in DD-RSH-CAM, on the same lattice. The perfect cell's atoms moved by up to 0.01 Å, which gained 0.12 eV, and the defect's structures were given the same moves beforehand. The valence-band top is the perfect cell's highest level, moved by r²SCAN's step from its k-point to the true top. The gap of 8.92 eV is DD-RSH-CAM's by our DFT code on r²SCAN's structure, less the 0.03 eV by which relaxing narrowed it at the cell's k-point. These values leave out spin–orbit coupling, which hardly changes the ground state's gap. DD-RSH-CAM's share of exact exchange falls from 100% at short range to 27% at long range, which is the inverse of the crystal's electronic permittivity, and is half way between at 0.3 Å. Where a band edge is made of d levels whose shell isn't full, DD-RSH-CAM's gap can be far too wide: by 1 to 3 eV in the monoxides from MnO to NiO (Liu et al., 2020, J. Phys.: Condens. Matter 32, 015502). In our tests it is 0.7 eV too wide in TiO₂, whose shell is empty, and in LiCoO₂, whose cobalt has no moment, it is 6.5 eV where HSE06 gives 4.2.", "With r²SCAN, VASP also relaxed the states that are stable or nearly so in a larger supercell, of 252 atoms whose images lie 14.5 Å apart, and corrected them likewise. That changed their energies by −0.07 eV at +2, −0.05 eV at +1, −0.04 eV at 0, −0.04 eV at −1, +0.01 eV at −2, +0.03 eV at −3 and 0.00 eV at −4. DD-RSH-CAM wasn't run in that cell, and its energies at those charges are given the same changes.", "As the Fermi level rises through the gap, the defect's charge goes from +2 to +1, then 0, then −1, then −4. (+2/+1) lies 3.59 eV above the valence-band top and 5.33 eV below the conduction-band bottom. (+1/0) lies 4.35 eV above the valence-band top and 4.57 eV below the conduction-band bottom. (0/−1) lies 5.91 eV above the valence-band top and 3.01 eV below the conduction-band bottom. (−1/−4) lies 7.66 eV above the valence-band top and 1.25 eV below the conduction-band bottom. It takes more than one electron at once (negative U), and there the charge −2 lies 0.33 eV higher and −3 lies 0.34 eV higher.", "Counting from the valence-band top, the study from r²SCAN's energies, in HSE06's gap of 7.2 eV, has (+2/+1) at 2.98 eV; (+1/0) at 3.77 eV; (0/−1) at 5.21 eV; (−1/−3) at 6.36 eV; (−3/−4) at 6.63 eV. That puts (+2/+1) 4.27 eV, (+1/0) 3.47 eV, (0/−1) 2.03 eV, (−1/−3) 0.88 eV and (−3/−4) 0.61 eV below HSE06's conduction-band bottom.", "At a charge of +2, it has 4 O at 1.72 Å, where Si had 4 O at 1.62 Å. At a charge of +1, with one unpaired electron and 85% of the atoms' spin on one Mo, it has 4 O at 1.78 Å, where Si had 4 O at 1.62 Å. At a charge of 0, with two unpaired electrons and 88% of the atoms' spin on one Mo, it has 4 O at 1.84 Å, where Si had 4 O at 1.62 Å. At a charge of −1, with three unpaired electrons and 91% of the atoms' spin on one Mo, it has 4 O at 1.92 Å, where Si had 4 O at 1.62 Å. At a charge of −4, with two unpaired electrons and 80% of the atoms' spin on one Mo, it has 4 O at 1.97 to 2.12 Å and 1 Si at 2.40 Å, where Si had 4 O at 1.62 Å, and lies 0.4 Å off the site, and one O atom has moved 1.0 Å off its site.", "The defect's own relaxation in DD-RSH-CAM gained 0.09 eV at +2, 0.03 eV at +1, 0.01 eV at 0, 0.02 eV at −1, 0.06 eV at −2, 0.18 eV at −3 and 0.51 eV at −4.", "At a charge of +1 the defect can capture an electron from the conduction-band bottom, which frees 4.57 eV. The atoms then move, by 2.0 amu^½ Å in mass-weighted distance, and give 1.29 eV to phonons, so the emission peaks at 3.28 eV. Of that relaxation, 0.36 eV is the correction for the cell's size, mostly for the ions' polarisation beyond it. The motion and its forces are only those within the cell. By the forces that set off that motion, the phonons' mean energy is 99 meV, and so the Huang–Rhys factor is 13. That makes the band 0.84 eV wide at half its height in the cold, and 0.86 eV at 300 K. The two states' parabolas cross 2.1 eV up, which is the classical barrier to capture without light. Any error in DD-RSH-CAM's gap passes into these energies. Stiff modes rule the phonons' mean energy, so the Huang–Rhys factor is a lower bound. This isn't the light of a transition within Mo's own d or f shells, which wasn't calculated. This hybrid's light wasn't checked against measurement.", "The functionals r²SCAN, HSE06 and DD-RSH-CAM agree that this defect can turn positive (a donor level) or negative (an acceptor level), but not on its charges: in r²SCAN and HSE06 it is stable at a charge of +2, +1, 0, −1, −3 and −4; in DD-RSH-CAM at +2, +1, 0, −1 and −4. A level counts here however deep it is, and needn't dope the crystal. Of the levels that can be compared, (0/−1) differs most: r²SCAN, HSE06 and DD-RSH-CAM put it 72%, 70% and 66% of the way up their gaps, and differ by 6% of the gap. These results aren't independent: each hybrid starts from r²SCAN's structures and spins and tries no other charge, and r²SCAN takes HSE06's band edges."]}, "run_times": {"this_property": ["Our DFT code, r²SCAN DFPT permittivity and Born charges with their ground state (12 atoms, 4×4×4 k-mesh, further k-points of its own for the field's response): 7 s on 4 vCPUs (AMD EPYC 9R45).", "Our DFT code, RPA@r²SCAN dielectric matrix at one q-point with its ground state (12 atoms, 4 k-points, 1,161 empty bands, 150 eV screening cutoff): 13 s on 16 vCPUs (AMD EPYC).", "Our DFT code, DD-RSH-CAM single point (12 atoms, 45 k-points): 21 s on 16 vCPUs (AMD EPYC).", "Our DFT code, DD-RSH-CAM's screened stand-in single point with band energies (12 atoms, 45 k-points, bands at 6 k-points): 49 s on 16 vCPUs (AMD EPYC).", "Our DFT code, r²SCAN single point (12 atoms, 4×4×4 k-mesh): 4 s on 4 vCPUs (AMD EPYC 9R45).", "Our DFT code, HSE06 single point with band energies (12 atoms, 45 k-points, bands at 6 k-points): 41 s on 16 vCPUs (AMD EPYC).", "Our DFT code, r²SCAN single point with band energies (12 atoms, 192 k-points, bands at 4 k-points): 10 s on 4 vCPUs (AMD EPYC).", "Our DFT code, r²SCAN DFPT Γ-point phonons, permittivity and Born charges with their ground state (12 atoms, 4×4×4 k-mesh, further k-points of its own for the field's response): 31 s on 4 vCPUs (AMD EPYC 9R45).", "pydefect, finite-size charge corrections, 44 runs: 2 to 4 s each on 4 vCPUs, summing to 1.8 min.", "Its runs, timed or not, include those on the perfect crystal, and the semilocal search for the defect's structures."]}}